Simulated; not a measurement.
{"formula": "Zr2PI2", "space_group": "P-3m1", "property": "electric field gradients and quadrupole couplings", "method": {"name": "r²SCAN+rVV10", "program": "dft", "known_error": "In our tests on 74 crystals, 83 quadrupole couplings of various elements lay typically 10% from the measured ones, and within 25% four times in five, though small ones can be far off."}, "notes": ["The gradients are for atoms at rest. Vzz is the tensor's principal value of largest size. A coupling is the size of eQVzz/h, for the isotope's tabulated quadrupole moment Q (Stone, IAEA, INDC(NDS)-0833, 2021).", "Spin–orbit coupling is left out, which can move the gradients at and beside I. In our tests it moved some heavy elements' by next to nothing, and Bi's in Bi₂Se₃ by over half."], "caution": "Some of these results are doubtful; see the notes after them.", "values": {"sites": {"Zr": {"Vzz_1e21_V_per_m2": 1.11, "asymmetry": 0.0, "isotope": "91Zr", "quadrupole_coupling_size_MHz": 4.72, "highest_NQR_line_MHz": 1.42}, "P": {"Vzz_1e21_V_per_m2": 0.43, "asymmetry": 0.0}, "I": {"Vzz_1e21_V_per_m2": 7.76, "asymmetry": 0.0, "Vzz_axis": "along c", "isotope": "127I", "quadrupole_coupling_size_MHz": 129, "highest_NQR_line_MHz": 38.7}}}, "structure": {"cell": {"a": 3.917, "c": 10.016}, "sites": [["Zr", "2d", "1/3", "2/3", 0.123], ["P", "1a", 0, 0, 0], ["I", "2d", "1/3", "2/3", 0.674]], "relaxed_in": "r²SCAN+rVV10", "starting_structure": "a calculated one from the Open Quantum Materials Database"}, "ground_state": {"method": "r²SCAN+rVV10", "program": "dft", "energy_above_hull_meV_per_atom": 0, "magnetic_order": "none"}, "notes_on_the_results": {"notes": ["By Löwdin's projections, I's p orbital along the axis of Vzz holds 1.73 electrons, and the two across it 1.75 each on average. These counts move charge from anions to cations, so they compare only between sites with like neighbours, and to about 0.03 electron. In our tests an imbalance of under 0.2 electron followed the gradient poorly.", "At Zr and P, a coarser mesh of k-points may change the gradient by up to a quarter, or by 0.04 × 10²¹ V/m² where it is small."]}, "run_times": {"this_property": ["r²SCAN+rVV10 single point with electric field gradients, 2 runs (5 atoms): 9 s (1,792 k-points) and 14 s (3,087 k-points) on 16 vCPUs (Intel Xeon).", "r²SCAN+rVV10 single point (5 atoms, 845 k-points): 9 s on 4 vCPUs (AMD EPYC).", "Together these used 6.7 vCPU-minutes."]}}